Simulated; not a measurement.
{"formula": "Al(OH)2I·2H2O", "space_group": "C2/c", "property": "relaxed structure and formation energy", "method": {"name": "r²SCAN+rVV10", "program": "dft", "known_error": "On molecular and organic crystals with hydrogen in our tests, none with a Hubbard U, it put 14 formation energies 0.1 eV per atom below their measured enthalpies, and made volumes 5% too small, on average. Its competing phases and elements may have used one too. Put on one zero, their energies agreed within 0.13 meV per atom in nine of ten, but about one magnetic run in fifty ended in another state."}, "notes": ["The values with spin–orbit coupling rest on a further run, with no atom moved. All the others leave it out.", "The hull is built from a list of measured and predicted phases of these elements, in the same method. Most of those were relaxed by a learned potential and then loosely by DFT, which in a few left the potential's cell as it was.", "The formation energy leaves out zero-point energy, which matters with so much hydrogen.", "A label such as O1 counts that element's sites, in the structure's order.", "The formation energy is relative to fcc Al, O₂ molecules, H₂ molecules and solid I₂.", "Our list of phases has no other structure of this formula, so none was compared.", "The gap in r²SCAN+rVV10 is typically 20 to 30% too narrow, by our tests.", "With spin–orbit coupling a gap in r²SCAN+rVV10 is usually too narrow, so it needn't be nearer the real one than the gap without."], "values": {"formation_energy_eV_per_atom": -1.444, "energy_above_hull_meV_per_atom": 0, "cohesive_energy_eV_per_atom": 3.99, "band_gap_eV": 4.86, "gap_is_direct": true, "least_direct_gap_eV": 4.86, "density_g_per_cm3": 2.63, "volume_Å3_per_atom": 11.76, "magnetic_order": "none", "formation_energy_with_spin_orbit_eV_per_atom": -1.441, "band_gap_with_spin_orbit_eV": 4.62, "least_direct_gap_with_spin_orbit_eV": 4.62, "dimensions_of_bonding": 1, "is_polar": false, "nearest_neighbours_Å": {"O–H": 0.96, "Al–O": 1.85, "H–I": 2.49}, "neighbours": {"Al": "6 O (2 at 1.85, 2 at 1.86 and 2 at 1.96 Å) [AlO₆ octahedron, angles 77 to 100°]", "O1": "1 H at 0.96 Å and 2 Al at 1.85 and 1.86 Å (Al–O–Al 103°)", "O2": "2 H at 0.98 Å (106° apart) and 1 Al at 1.96 Å", "H1": "1 O at 0.98 Å, facing 1 I at 2.49 Å (O–H···I 173°)", "H2 and H3": "1 O at 0.96 to 0.98 Å, facing 1 I at 2.57 to 2.61 Å (O–H···I 163 to 173°)", "I": "2 H at 2.49 Å (82° apart)"}, "shortest_distances_of_other_pairs_Å": {"Al–Al": 2.9}, "lowest_mixture_of_other_formulas": [{"formula": "AlI3·6H2O", "space_group": "R-3c", "share_of_atoms": 0.611, "formation_energy_eV_per_atom": -1.132, "structure_is_by_analogy": true}, {"formula": "Al(OH)3", "space_group": "P2_12_12_1", "share_of_atoms": 0.389, "formation_energy_eV_per_atom": -1.926, "structure_is_from": "the Materials Project"}], "energy_above_that_mixture_meV_per_atom": -2}, "measured": ["Measured at an unlisted temperature: a = 9.581 Å, b = 13.715 Å, c = 5.167 Å and β = 121.96° (Sun et al., Dalton Transactions, 2013; COD 7023152). The relaxed volume is 2.0% smaller. In the measured cell, the relaxed fractional coordinates put every atom but H within 0.13 Å of its measured place, and every H within 0.49 Å. A measured place of H is often rough, above all where it was found with X-rays, which hardly see H and put it too near the atom that it is bonded to.", "Measured: volume 12.00 Å³/atom (296 K, diffraction)."], "structure": {"cell": {"a": 9.546, "b": 13.448, "c": 5.171, "beta": 121.73}, "sites": [["Al", "4e", 0, 0.0489, 0.25], ["O", "8f", 0.122, 0.0396, 0.6691], ["O", "8f", 0.1388, 0.1605, 0.2744], ["H", "8f", 0.0899, 0.2127, 0.1188], ["H", "8f", 0.2239, 0.0721, 0.8126], ["H", "8f", 0.2455, 0.1457, 0.2998], ["I", "4e", 0, 0.6468, 0.25]], "relaxed_in": "r²SCAN+rVV10", "before_relaxation": {"source": "a measured one from the Crystallography Open Database", "space_group": "C2/c", "cell": {"a": 9.581, "b": 13.715, "c": 5.167, "beta": 121.96}, "sites": [["Al", "4e", 0, 0.0518, 0.25], ["O", "8f", 0.1205, 0.0377, 0.6764], ["O", "8f", 0.1411, 0.1516, 0.2692], ["H", "8f", 0.113, 0.2087, 0.227], ["H", "8f", 0.2066, 0.0649, 0.8014], ["H", "8f", 0.227, 0.1462, 0.27], ["I", "4e", 0, 0.6511, 0.25]]}}, "notes_on_the_results": {"notes": ["DFT reaches this structure both by itself and after a learned potential has taken the relaxation's first steps. No distortion of lower symmetry was looked for, except any that an order of spins or orbitals brings, so the crystal may be unstable against one.", "Through its 6 O, Al shares edges with 2 Al. That count leaves out I.", "The strongest bonds, judged by their lengths, form chains and single I atoms, and the shortest contact between those is H–I at 2.49 Å. Between atoms other than H it is O–O at 3.25 Å.", "The Al(OH)₃ in the mixture lies 12 meV per atom below a measured form, which is in space group P2_1/c (COD 1200016).", "No moments survive from a start with parallel spins.", "The band gap is direct, at Γ. The valence bands are as high at a point near k = (0, 0, 0.12), to within 0.01 eV. Here k is in the reciprocal axes of the conventional cell."]}, "run_times": {"relaxation_and_ground_state": ["r²SCAN+rVV10 single point, 2 runs (24 atoms, 45 k-points, spin-polarised): 7 to 8 s each on 16 vCPUs (AMD EPYC).", "r²SCAN+rVV10 single point (24 atoms, 24 k-points): 8 s on 4 vCPUs (AMD EPYC).", "r²SCAN+rVV10 relaxation, 3 runs (24 atoms): from 11 s (45 k-points, 8 steps) to 13 s (24 k-points, 8 steps) on 16 vCPUs (AMD EPYC), summing to 35 s.", "r²SCAN+rVV10 single point with band energies, 2 runs (24 atoms, 45 k-points): 9 s (bands at 93 k-points) and 9 s (bands at 25 k-points) on 16 vCPUs (AMD EPYC).", "r²SCAN+rVV10+SOC single point with band energies, 2 runs (24 atoms, 24 k-points): 12 s (bands at 12 k-points) and 13 s (with a search for the band edges over many further k-points) on 16 vCPUs (AMD EPYC).", "Together these used 25 vCPU-minutes."]}}